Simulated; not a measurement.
{"formula": "La2Pd2Ga", "space_group": "C2/m", "property": "electric field gradients and quadrupole couplings", "method": {"name": "r²SCAN", "program": "our DFT code", "known_error": "In our tests on 74 crystals, 83 quadrupole couplings of various elements lay typically 10% from the measured ones, and within 25% four times in five, though small ones can be far off."}, "notes": ["The gradients are for atoms at rest. Vzz is the tensor's principal value of largest size. A coupling is the size of eQVzz/h, for the isotope's tabulated quadrupole moment Q (Stone, IAEA, INDC(NDS)-0833, 2021). A site's number counts its element's sites in the structure's order."], "caution": "Some of these results are doubtful; see the notes after them.", "values": {"sites": {"La1": {"Vzz_1e21_V_per_m2": 9.49, "asymmetry": 0.71, "isotope": "139La", "quadrupole_coupling_size_MHz": 47.3, "highest_NQR_line_MHz": 9.59}, "La2": {"Vzz_1e21_V_per_m2": 6.47, "asymmetry": 0.45, "isotope": "139La", "quadrupole_coupling_size_MHz": 32.2, "highest_NQR_line_MHz": 6.77}, "Pd1": {"Vzz_1e21_V_per_m2": 11.2, "asymmetry": 0.03, "isotope": "105Pd", "quadrupole_coupling_size_MHz": 179, "highest_NQR_line_MHz": 53.6}, "Pd2": {"Vzz_1e21_V_per_m2": 8.8, "asymmetry": 0.82, "isotope": "105Pd", "quadrupole_coupling_size_MHz": 140, "highest_NQR_line_MHz": 38.2}, "Ga": {"Vzz_1e21_V_per_m2": 5.07, "asymmetry": 0.07, "Vzz_axis": "along c", "isotope": "69Ga", "quadrupole_coupling_size_MHz": 21.0, "highest_NQR_line_MHz": 10.5}}}, "structure": {"cell": {"a": 11.423, "b": 4.374, "c": 10.856, "beta": 119.27}, "sites": [["La", "4i", 0.0073, 0, 0.3353], ["La", "4i", 0.1856, 0, 0.1143], ["Pd", "4i", 0.3542, 0, 0.4357], ["Pd", "4i", 0.4784, 0, 0.12], ["Ga", "4i", 0.2769, 0, 0.6405]], "relaxed_in": "r²SCAN", "starting_structure": "a calculated one from the Alexandria database"}, "ground_state": {"method": "r²SCAN", "program": "our DFT code", "energy_above_hull_meV_per_atom": 52, "magnetic_order": "none"}, "notes_on_the_results": {"notes": ["By Löwdin's projections, Ga's p orbital along the axis of Vzz holds 0.70 electrons, and the two across it 0.78 each on average. These counts move charge from anions to cations, so they compare only between sites with like neighbours, and to about 0.03 electron. In our tests an imbalance of under 0.2 electron followed the gradient poorly.", "The gradient at Pd1 and Pd2 is what is left of large parts that cancel. In our repeats of gradients over 0.3 × 10²¹ V/m² that passed our other checks, our DFT code's and VASP's sizes differed by over a quarter at 3 of 36 sites of Pd and 12 of 55 of Pt.", "At La1, La2, Pd1 and Pd2, a coarser mesh of k-points may change the gradient by up to a quarter, or by 0.04 × 10²¹ V/m² where it is small.", "Where the asymmetry is near 1, Vzz's sign and axis say little.", "The remaining notes are on the crystal's structure and ground state.", "Another structure of this formula, one from Alexandria in space group Immm, lies 27 meV per atom below the crystal."]}, "run_times": {"this_property": ["Our DFT code, r²SCAN single point with electric field gradients, 2 runs (10 atoms): 54 s (882 k-points) and 83 s (1,920 k-points) on 16 vCPUs (Intel Xeon).", "Our DFT code, r²SCAN single point (10 atoms, 432 k-points): 34 s on 16 vCPUs (Intel Xeon).", "Together these used 46 vCPU-minutes."]}}